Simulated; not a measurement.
{"formula": "InGa2Sb3", "space_group": "Cc", "property": "self-trapping of a carrier as a small polaron", "of": {"carrier": "hole"}, "method": {"name": "r²SCAN+rVV10 supercell at one k-point, searched from several distortions in PBEsol, with the carrier's self-interaction avoided by taking its energy from an orbital of the distorted, neutral cell and its forces from a run with a twentieth of it", "program": "VASP 6.6.1, with our DFT code for the permittivities", "known_error": "In 34 cases in oxides and halides, of which only three were free holes, it agreed with measurement on whether a carrier traps itself."}, "notes": ["A starting distortion around a single atom was calculated for Sb and Ga, and for no other element. A lower state may have been missed, since the starting structures covered two of the three sites of Sb.", "Only a few of the crystal's bonds and sites were distorted, so a trap elsewhere isn't ruled out.", "The values leave out spin–orbit coupling.", "The remaining notes are on the crystal's structure and ground state.", "The ground state's two gaps alone don't show whether spin–orbit coupling has inverted the bands.", "With spin–orbit coupling a gap in r²SCAN+rVV10 is usually too narrow, unless the bands are inverted, so it needn't be nearer the real one than the gap without."], "caution": "The crystal's structure or ground state is in some doubt; see the notes after the results.", "values": {"trapping_energy_eV": 0.0}, "structure": {"cell": {"a": 7.64, "b": 13.249, "c": 7.629, "beta": 109.3}, "sites": [["In", "4a", 0, 0.0855, 0], ["Ga", "4a", 0.0002, 0.4168, -0.0002], ["Ga", "4a", 0.4995, 0.246, 0.9993], ["Sb", "4a", 0.3652, 0.4079, 0.1119], ["Sb", "4a", 0.3684, 0.2412, 0.6294], ["Sb", "4a", 0.3898, 0.0817, 0.1312]], "relaxed_in": "r²SCAN+rVV10", "starting_structure": "a calculated one from the Alexandria database"}, "ground_state": {"method": "r²SCAN+rVV10", "program": "our DFT code", "energy_above_hull_meV_per_atom": 7, "magnetic_order": "none"}, "notes_on_the_results": {"notes": ["The supercell has 48 atoms, and its images lie 11.7 Å apart. In that cell, at one mean-value k-point, away from Γ, VASP relaxed four starting distortions with PBEsol, in which none bound the hole, and then the likeliest of them with r²SCAN+rVV10. In r²SCAN+rVV10, at that k-point, the undistorted cell's highest filled orbital is 70% on Sb, 19% on Ga and 11% on In, counting only what lies within spheres about the atoms.", "No self-trapped hole was found. From the likeliest starting structure it spread too far to count as localised in both functionals, even when the forces that it exerts on the atoms were artificially increased. So the trapping energy is given as 0. A large polaron, wider than the cell, isn't ruled out.", "The remaining notes are on the crystal's structure and ground state.", "In r²SCAN+rVV10, a gap as narrow as this crystal's is often half the real one, or less."]}, "run_times": {"this_property": ["Our DFT code, r²SCAN single point, 2 runs (12 atoms): 6 s (3×3×3 k-mesh) and 38 s (5×5×5 k-mesh) on 4 vCPUs.", "Our DFT code, r²SCAN single point with band energies, 3 runs (12 atoms, 4×4×4 k-mesh): from 14 s (bands at 5 k-points) to 68 s (bands at 94 k-points) on 4 vCPUs, summing to 1.7 min.", "Our DFT code, r²SCAN DFPT permittivity and Born charges with their ground state (12 atoms, 3×3×3 k-mesh): 8.5 min on 4 vCPUs (AMD EPYC 9R45).", "Our DFT code, r²SCAN DFPT Γ-point phonons with their ground state (12 atoms, 3×3×3 k-mesh): 3.0 min on one H100 GPU."]}}